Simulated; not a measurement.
{"formula": "CrVO4", "space_group": "Cmcm", "property": "quasiparticle band gap", "method": {"name": "G₀W₀ from r²SCAN, without phonons or spin–orbit coupling, but for the values that name the coupling", "program": "VASP 6.6.1", "known_error": "In our tests on 16 magnetic insulators of 3d metals, G₀W₀ from r²SCAN missed the measured gap, mostly an optical one, by 0.35 eV on average and by 1.1 at worst, and was usually too narrow."}, "notes": ["The d orbitals of Cr are filled as in the ground state, but neither r²SCAN nor G₀W₀ has a U.", "Excitations within a partly filled d shell can absorb light far below this gap.", "VASP gives the quasiparticle levels, in the ground state's magnetic order, and our own scripts extrapolate them in k-points and basis and interpolate them between k-points.", "Coordinates of k are in the reciprocal axes of the conventional cell.", "The remaining notes are on the crystal's structure and ground state.", "r²SCAN+U can choose the wrong magnetic order, or give one to a crystal that really has none."], "values": {"band_gap_eV": 3.2, "gap_type": "indirect", "valence_top_at": "zone-boundary point k = (0.5, 0.5, 0.5)", "conduction_bottom_at": "Γ", "least_direct_gap_eV": 3.36, "least_direct_gap_at": "Γ", "numerical_error_eV": 0.07, "band_gap_with_spin_orbit_eV": 3.19, "band_gap_in_r²SCAN_eV": 2.03, "quasiparticle_weight_at_valence_top": 0.69, "quasiparticle_weight_at_conduction_bottom": 0.71}, "measured": ["Measured: band gap 2.62 eV (orthorhombic CrVO4-type (phase III), powder, 300 K, optical absorption).", "Measured: optical gap 2.62 eV (from a Tauc plot for direct transitions, at room temperature, by optical absorption, on a pressed polycrystalline pellet)."], "structure": {"cell": {"a": 5.57, "b": 8.249, "c": 6.014}, "sites": [["Cr", "4a", 0, 0, 0], ["V", "4c", 0, 0.3561, 0.25], ["O", "8f", 0, 0.2362, 0.0297], ["O", "8g", 0.2349, 0.9787, 0.25]], "relaxed_in": "r²SCAN+U (U = 1 eV on Cr and 1 eV on V)", "starting_structure": "a measured one from the Crystallography Open Database"}, "ground_state": {"method": "r²SCAN+U", "program": "our DFT code", "energy_above_hull_meV_per_atom": 0, "band_gap_eV": 2.44, "magnetic_order": "antiferromagnetic"}, "notes_on_the_results": {"notes": ["By their charge within the atoms' spheres, the states at the top are 64% Cr d and 25% O p, and those at the bottom 51% V d and 32% Cr d. In these runs r²SCAN's own gap is 2.03 eV. The electrons' permittivity ε∞, in the RPA on r²SCAN's orbitals, is 5.2 on the finest mesh. The quasiparticles' weights Z are 0.69 at the top and 0.71 at the bottom.", "Convergence: meshes of 4 and 16 k-points, with the screening and the empty bands cut off at 100 eV, put the two edge states 3.46 eV apart. Extrapolating the mesh changes that by 0.00 eV, and extrapolating the basis by −0.25 eV. These steps are numerical, and only their sum is G₀W₀'s gap. The basis's effect was found on a coarse mesh, with cutoffs of up to 390 eV, and carried to these states by a fit on their orbitals. The gap's numerical error is about ±0.07 eV, mostly from the basis.", "With spin–orbit coupling and the spins along c, the gap is 3.19 eV. The shifts are those of like states in PBEsol+U, at the edges' k-points and others near them in energy. They are found in a fixed potential, so any reordering of the d orbitals is left out. Self-consistent r²SCAN+U was tried first, but didn't finish, or didn't reach this state or find its like levels."]}, "run_times": {"this_property": ["VASP, G₀W₀@r²SCAN quasiparticle energies with ground states in r²SCAN+U and r²SCAN, 2 runs (12 atoms, 368 bands, 100 eV screening cutoff, spin-polarised): 2.7 min (4 k-points) and 9.4 min (16 k-points) on 16 vCPUs (AMD EPYC).", "VASP, G₀W₀@r²SCAN quasiparticle energies with ground states in r²SCAN+U and r²SCAN, 2 runs (12 atoms, 4 k-points, spin-polarised): 25 min (1,376 bands, 260 eV screening cutoff) and 36 min (2,464 bands, 390 eV screening cutoff) on 32 vCPUs (AMD EPYC).", "VASP, r²SCAN+U band energies with and without spin–orbit coupling, including ground states in r²SCAN+U and r²SCAN, with its SCF unconverged (12 atoms, 4 k-points, spin-polarised): 13 min on 16 vCPUs (AMD EPYC).", "VASP, PBEsol+U band energies with and without spin–orbit coupling, including ground states in r²SCAN+U, r²SCAN and PBEsol+U (12 atoms, 4 k-points, spin-polarised): 3.2 min on 16 vCPUs (AMD EPYC).", "Together these used 40 vCPU-hours."]}}